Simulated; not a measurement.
{"formula": "Ti2ReB2", "space_group": "P4/mbm", "property": "Seebeck coefficient against doping and temperature", "of": {"carriers": "holes"}, "method": {"name": "Boltzmann equation at a constant relaxation time, on r²SCAN's bands with spin–orbit coupling", "program": "The DFT code and BoltzTraP2 26.3.1", "known_error": "In our tests on six undoped semimetals at 300 K, it had the wrong sign in four, and missed the measured coefficients by 9 to 177 μV/K. In later tests with the DFT code on ScAs and WSi₂, whose bands overlap by over 1 eV, it had the right signs, and missed their small coefficients by up to 7 μV/K. Our only test on a doped crystal whose bands overlap by over 0.1 eV in r²SCAN was Cu₃SbSe₄, which is really a semiconductor, and there it missed measured coefficients by up to 340 μV/K."}, "notes": ["Each mass is that of one parabolic band with as many holes and the same conductivity or Seebeck coefficient. Those are of the holes alone, and count the undoped crystal's own among them. The Seebeck mass is null where no such band was found.", "The values without an axis are for grains of all orientations side by side.", "While one sign of carrier conducts, the coefficient depends on how the relaxation time changes with energy, and not on its length. The second set of values has scattering in proportion to the density of states, which in doped crystals missed measurements by more, nearly always falling short, and sometimes had the wrong sign. Among undoped semimetals it had the measured sign in CoSi, NbP, NbAs, TaAs and ScAs, but on r²SCAN's bands not in Fe₂VAl.", "Doping only moves the Fermi level in the static crystal's bands, which is crude at 10²¹ per cm³. Phonon drag and polarons are left out, and whether the crystal can be so doped or so heated isn't calculated."], "caution": "Some of these results are doubtful; see the notes after them.", "structure": {"cell": {"a": 5.927, "c": 3.166}, "sites": [["Ti", "4g", 0.1804, 0.6804, 0], ["Re", "2b", 0, 0, 0.5], ["B", "4h", 0.3916, 0.8916, 0.5]], "relaxed_in": "r²SCAN", "starting_structure": "a measured one from the Crystallography Open Database"}, "values": {"net_doping_per_cm3": [1e+18, 1e+19, 1e+20, 1e+21], "seebeck_coefficient_microvolt_per_K": {"300 K": [3, 3, 3, 5], "600 K": [6, 6, 6, 9], "900 K": [11, 11, 11, 13]}, "seebeck_coefficient_with_scattering_by_density_of_states_microvolt_per_K": {"300 K": [4, 4, 4, -2], "600 K": [6, 6, 5, -1], "900 K": [8, 8, 7, 2]}, "seebeck_coefficient_by_axis_microvolt_per_K": {"a": {"300 K": [6, 6, 7, 9], "600 K": [11, 11, 11, 14], "900 K": [16, 16, 16, 18]}, "c": {"300 K": [0, 0, 0, 3], "600 K": [2, 2, 3, 6], "900 K": [7, 7, 7, 10]}}, "conductivity_over_relaxation_time_1e18_per_ohm_m_s": {"300 K": [290, 290, 300, 300], "600 K": [300, 300, 300, 310], "900 K": [310, 310, 310, 310]}, "conductivity_over_relaxation_time_by_axis_1e18_per_ohm_m_s": {"a": {"300 K": [180, 180, 180, 190], "600 K": [190, 190, 190, 190], "900 K": [190, 190, 190, 200]}, "c": {"300 K": [520, 520, 520, 530], "600 K": [530, 530, 530, 540], "900 K": [540, 540, 540, 550]}}, "undoped_seebeck_coefficient_microvolt_per_K": {"300 K": 3, "600 K": 6, "900 K": 11}, "undoped_seebeck_coefficient_with_scattering_by_density_of_states_microvolt_per_K": {"300 K": 4, "600 K": 6, "900 K": 8}, "undoped_seebeck_coefficient_by_axis_microvolt_per_K": {"a": {"300 K": 6, "600 K": 11, "900 K": 16}, "c": {"300 K": 0, "600 K": 2, "900 K": 7}}, "undoped_conductivity_over_relaxation_time_1e18_per_ohm_m_s": {"300 K": 290, "600 K": 300, "900 K": 310}, "undoped_conductivity_over_relaxation_time_by_axis_1e18_per_ohm_m_s": {"a": {"300 K": 180, "600 K": 190, "900 K": 190}, "c": {"300 K": 520, "600 K": 530, "900 K": 540}}, "undoped_carriers_of_each_sign_per_cm3": {"300 K": 8.1e+21, "600 K": 8.1e+21, "900 K": 8.1e+21}, "fermi_level_below_the_valence_band_top_eV": {"300 K": [0.77, 0.77, 0.78, 0.83], "600 K": [0.77, 0.77, 0.78, 0.82], "900 K": [0.77, 0.77, 0.78, 0.82]}, "conductivity_mass_in_electron_masses": {"300 K": [1.8, 1.8, 1.8, 1.8], "600 K": [1.7, 1.7, 1.7, 1.8], "900 K": [1.6, 1.6, 1.6, 1.7]}, "seebeck_mass_in_electron_masses": {"300 K": [null, 0.57, 0.69, 1.6], "600 K": [0.66, 0.66, 0.72, 1.3], "900 K": [0.87, 0.87, 0.9, 1.2]}, "highest_power_factor_over_relaxation_time_1e10_W_per_m_K2_s": {"300 K": 0.86, "600 K": 2.6, "900 K": 5.4}, "doping_at_that_power_factor_per_cm3": {"300 K": 1e+21, "600 K": 1e+21, "900 K": 1e+21}, "seebeck_coefficient_at_that_power_factor_microvolt_per_K": {"300 K": 5, "600 K": 9, "900 K": 13}, "overlap_of_these_bands_eV": 1.91}, "ground_state": {"method": "r²SCAN", "program": "dft", "energy_above_hull_meV_per_atom": 0, "magnetic_order": "none"}, "notes_on_the_results": {"notes": ["The undoped crystal's own electrons and holes change the coefficient by 10 μV/K or more up to 10²¹ per cm³ at 300 K, up to 10²¹ at 600 K and up to 10²¹ at 900 K, and the second set's often at heavier doping and lower temperature too. Those values hang on the overlap, and on giving electrons and holes the same relaxation time. r²SCAN can close a real gap. HSE06 gives these bands no gap.", "The bands have an overlap of 1.91 eV, against an overlap of 2.13 eV without spin–orbit coupling. A narrow gap or an overlap can change much with the method, and these results with it.", "Within 0.3 eV of their top, the valence bands have maxima at a point near k = (0, 0, 0.16) (2 valleys) and at a point near k = (0.5, 0, 0.09) (4 valleys, 0.25 eV lower). Here k is in the reciprocal axes of the conventional cell. Valleys with a barrier of under 15 meV between them count as one.", "BoltzTraP2 interpolated the bands from 791 k-points that symmetry leaves distinct, and misses further points in and around the overlap by about 6 meV.", "If the real crystal has a gap, even HSE06 may leave it too narrow or closed, since the structure was relaxed without one, which can move the bonds that set it.", "The undoped values hang on the overlap, and the coefficient above all on the assumption that electrons and holes have the same relaxation time.", "The highest power factor is sought among the dopings of 10¹⁷ to 10²¹ per cm³ that give the coefficient the carriers' own sign, and leave the Fermi level within 0.5 eV of the overlap. At 300, 600 and 900 K it is still rising at one of those limits. At 300, 600 and 900 K its coefficient is under 100 μV/K in size, so the carriers' own conduction of heat would leave a poor thermoelectric."]}, "run_times": {"this_property": ["r²SCAN+SOC single point with band energies, 4 runs (10 atoms, 448 k-points): from 16 s (bands at 48 k-points) to 27 s (bands at 245 k-points) on 16 vCPUs (AMD EPYC), summing to 93 s.", "BoltzTraP2, band interpolation and Boltzmann transport (10 atoms, 16 bands, 791 irreducible k-points): 28 s on 4 vCPUs (Intel Xeon).", "BoltzTraP2, band interpolation and search for valleys (10 atoms, 16 bands, 791 irreducible k-points): 21 s on 4 vCPUs (Intel Xeon).", "Together these used 28 vCPU-minutes."]}}